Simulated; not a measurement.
{"formula": "YCoGa2", "space_group": "Pnma", "property": "Bader charges", "method": {"name": "r²SCAN, with Bader's analysis of the density", "program": "our DFT code", "known_error": "In our tests on over 100 crystals, our DFT code's and VASP's mean charges of an element differed by 0.01 e in the median, and by about 0.3 e at most, in perchlorates, where our DFT code's match a calculation with all the electrons."}, "notes": ["A Bader charge is not an oxidation state: in a salt it's usually smaller, and in an alloy it also counts how the atoms share the space.", "Our own script averages the atoms' charges, and gives any maximum of the density on a bond between two like atoms of a non-metal or metalloid to those atoms.", "Electrons between the atoms, as in an electride, count as an atom's unless the density has a maximum there.", "The remaining notes are on the crystal's structure and ground state.", "r²SCAN puts the magnetic metals Cr, Fe and Co too low in energy beside many of their compounds, so one that has been made can seem unstable, most of all where that element is among its competing phases."], "caution": "The crystal's structure or ground state is in some doubt; see the notes after the results.", "structure": {"cell": {"a": 7.455, "b": 6.601, "c": 5.558}, "sites": [["Y", "4c", 0.0373, 0.25, 0.1141], ["Co", "4c", 0.3787, 0.25, 0.8632], ["Ga", "8d", 0.1698, 0.0565, 0.603]], "relaxed_in": "r²SCAN", "starting_structure": "a calculated one from the Alexandria database"}, "values": {"mean_charges_e": {"Y": 1.6, "Co": -0.75, "Ga": -0.42}, "mean_basin_volumes_Å3": {"Y": 15.5, "Co": 16.1, "Ga": 18.4}}, "ground_state": {"method": "r²SCAN", "program": "our DFT code", "energy_above_hull_meV_per_atom": 94, "magnetic_order": "antiferromagnetic"}, "notes_on_the_results": {"notes": ["The remaining notes are on the crystal's structure and ground state.", "Another structure of this formula, one built by analogy with a form of GdCoGa₂, in space group Cmmm, lies 59 meV per atom below the crystal.", "Only some starts reach its moments, and DFT often gives such a metal moments that the real one lacks, so this one's may not be real."]}, "run_times": {"this_property": ["Our DFT code, r²SCAN single point with Bader charges (16 atoms, 336 k-points, spin-polarised): 99 s on 16 vCPUs (AMD EPYC)."]}}